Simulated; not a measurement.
{"formula": "CrPTeS3", "space_group": "C2/m", "property": "altermagnetism and spin splitting", "method": {"name": "r²SCAN+rVV10", "program": "dft", "known_error": "Its classing of a given order agreed with a second analysis for all 137 antiferromagnets in our tests, so it is as sure as the calculated order and structure."}, "notes": ["These values belong to the calculated collinear order, which may well not be the real one, and another order would have others.", "In the calculated order, spins are opposed in all of the Cr–Cr pairs at 3.48 Å and in none at 4.13 Å. The real crystal's pattern can be another.", "The values leave out spin–orbit coupling.", "The remaining notes are on the crystal's structure and ground state.", "Without a U, the gap in r²SCAN+rVV10 of a compound with moments on an open d shell can be several times too narrow.", "r²SCAN+rVV10 can choose the wrong magnetic order, or give one to a crystal that really has none."], "values": {"is_altermagnet": false, "largest_spin_moment_within_a_sphere_μB": 2.73}, "structure": {"cell": {"a": 11.77, "b": 7.607, "c": 6.243, "beta": 90.88}, "sites": [["Cr", "4g", 0, 0.2287, 0], ["P", "4i", 0.1939, 0, 0.1565], ["Te", "4i", 0.4033, 0, 0.222], ["S", "4i", 0.1222, 0, 0.8485], ["S", "8j", 0.1356, 0.2253, 0.2884]], "relaxed_in": "r²SCAN+rVV10", "starting_structure": "a calculated one from the Open Quantum Materials Database"}, "ground_state": {"method": "r²SCAN+rVV10", "program": "dft", "energy_above_hull_meV_per_atom": 70, "magnetic_order": "antiferromagnetic"}, "notes_on_the_results": {"notes": ["It isn't an altermagnet, since a translation takes one spin's atoms to the other's, which makes the two spins' bands the same at every k-point. None of the orders that were searched is one."]}}